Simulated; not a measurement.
{"formula": "KNa2P3O9", "space_group": "P-1", "property": "point defect", "of": {"defect": "Tb on Na's site", "site": ["Na", "2i", 0.2274, 0.9273, 0.8294]}, "method": {"name": "HSE06 supercell at one k-point, with the atoms held where r²SCAN left them after a search in PBEsol, and corrected for its size, with the 4f electrons of Tb held in the core, as many as Tb³⁺ has", "program": "VASP 6.6.1, with our DFT code for the band gap and the permittivities, and pydefect 0.10.1 for the correction", "known_error": "This sort of defect wasn't checked systematically, but donors' levels deeper than 0.1 eV were 0.3 eV from measured ones on average, and anion vacancies' 0.5 eV; any level at which the 4f shell of Tb gains or loses an electron is missing, and so is any charge that needs one."}, "notes": ["Charges from +2 to 0 were calculated, in a supercell of 90 atoms whose images lie 10.8 Å apart. There, at one mean-value k-point, away from Γ, VASP relaxed eleven defect structures with PBEsol, and then, with r²SCAN, the best at each charge that the defect held. A relaxation stops, often at its first step in the second functional, once it is predicted to gain under 4 meV more in the first or 8 meV in the second, and that gain is counted. One that runs out of steps may have up to 50 meV left. The size correction (after Kumagai and Oba) uses a static permittivity of 5.4 to 6.7 by axis. Of two sites it is on the one that is lowest at a charge of +2, by 0.32 eV in PBEsol. Its other charges were started only there, and on another site its levels may differ.", "The 4f electrons of Tb are held in the core, so any band edge, level or trapping that they would bring is left out.", "Only the nearest neighbours are listed, so longer bonds may be left out.", "The remaining notes are on the crystal's structure and ground state.", "The gap in r²SCAN is typically 20 to 30% too narrow, by our tests."], "caution": "Some of these results are doubtful; see the notes after them.", "structure": {"cell": {"a": 6.728, "b": 6.878, "c": 9.449, "alpha": 86.91, "beta": 70.04, "gamma": 75.55}, "sites": [["K", "2i", 0.1588, 0.4648, 0.1628], ["Na", "2i", 0.2274, 0.9273, 0.8294], ["Na", "2i", 0.2851, 0.2166, 0.4869], ["P", "2i", 0.237, 0.7448, 0.4763], ["P", "2i", 0.2931, 0.9547, 0.1942], ["P", "2i", 0.3746, 0.3877, 0.7811], ["O", "2i", 0.0623, 0.6496, 0.5671], ["O", "2i", 0.1492, 0.8723, 0.3503], ["O", "2i", 0.1576, 0.0042, 0.0963], ["O", "2i", 0.248, 0.2659, 0.7386], ["O", "2i", 0.2583, 0.5785, 0.8697], ["O", "2i", 0.3326, 0.867, 0.548], ["O", "2i", 0.3943, 0.1067, 0.2294], ["O", "2i", 0.4317, 0.5682, 0.3662], ["O", "2i", 0.479, 0.7483, 0.1264]], "relaxed_in": "r²SCAN", "starting_structure": "a measured one from the Crystallography Open Database"}, "values": {"host_band_gap_eV": 7.16, "stable_charges": [2, 1, 0], "further_charges_may_be_stable": true, "transition_levels": [{"charges": "+2/+1", "above_valence_band_eV": 5.24, "below_conduction_band_eV": 1.92}, {"charges": "+1/0", "above_valence_band_eV": null, "below_conduction_band_eV": null}]}, "ground_state": {"method": "r²SCAN", "program": "our DFT code", "energy_above_hull_meV_per_atom": 1, "magnetic_order": "none"}, "notes_on_the_results": {"notes": ["VASP then ran HSE06 on two of the defect's structures and on the perfect cell, with the atoms held. Those are the states that were stable in r²SCAN or might become so, and the hybrid hasn't tested any other charge. The valence-band top is the perfect cell's highest level, moved by r²SCAN's step from its k-point to the true top, and the gap of 7.2 eV is HSE06's by our DFT code.", "As the Fermi level rises through the gap, the defect's charge goes from +2 to +1, then 0. (+2/+1) lies 5.24 eV above the valence-band top and 1.92 eV below the conduction-band bottom. (+1/0) isn't settled: at a charge of 0, a further electron may well be held like the one before it, but this method can't show by how much. It isn't known whether the defect can turn negative.", "Counting from the valence-band top, the study from r²SCAN's energies, in the same gap, has (+2/+1) at 3.93 eV; (+1/0) not settled. That study's energy at a charge of +1 isn't plain r²SCAN's, whose self-interaction tends to spread a carrier. The trapped electron's energy is taken from its orbital, as calculated in the same structure without that carrier. Not all of that study's levels are settled.", "At a charge of +2, it has 6 O at 2.25 to 2.32 Å, where Na had 6 O at 2.36 to 2.54 Å. At a charge of +1, with one unpaired electron and 64% of the atoms' spin on one P and one O, it has 7 O at 2.29 to 2.44 Å, where Na had 6 O at 2.36 to 2.54 Å, and lies 0.3 Å off the site, and one O atom has moved 1.0 Å towards the defect's site.", "With self-interaction taken out, the study in r²SCAN traps an electron 3.23 eV from the conduction-band bottom, at a charge of +1. Methods can differ by half an eV or more on such a carrier, even on one structure.", "HSE06 often makes so wide a gap too narrow, by a few tenths of an eV or, in the widest, by over 2 eV, so levels may lie further from one edge or both than is given, and one just inside the true gap may be missed."]}, "run_times": {"this_property": ["Our DFT code, r²SCAN single point (30 atoms, 24 k-points): 23 s on 4 vCPUs (AMD EPYC).", "Our DFT code, HSE06 single point with band energies (30 atoms, 18 k-points, bands at 3 k-points): 2.1 min on 16 vCPUs (AMD EPYC).", "Our DFT code, r²SCAN single point with band energies (30 atoms, 60 k-points, bands at 4 k-points): 13 s on 16 vCPUs (AMD EPYC).", "Our DFT code, r²SCAN DFPT Γ-point phonons, permittivity and Born charges with their ground state (30 atoms, 24 k-points, further k-points of its own for the field's response): 87 s on 16 vCPUs (AMD EPYC).", "pydefect, finite-size charge corrections, 17 runs: 2 to 4 s each on 4 vCPUs, summing to 42 s.", "Its runs, timed or not, include those on the perfect crystal, and the semilocal search for the defect's structures."]}}